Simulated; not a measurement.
{"formula": "RbKZrBr6", "space_group": "P-31c", "property": "spin–orbit splittings at the band edges", "method": {"name": "r²SCAN with spin–orbit coupling", "program": "dft", "known_error": "In our tests on 11 semiconductors with no atom heavier than tellurium, r²SCAN's split-off energies were typically 5% under the measured ones (in Carrier and Wei, arXiv:cond-mat/0403409), while its gaps are usually too narrow, and its spin splittings have had only one test against measurement (Sakano et al., arXiv:1205.3005)."}, "notes": ["The bands, and so the gap, were made self-consistent with spin–orbit coupling, with no atom moved.", "The crystal has an inversion, which with time reversal keeps every level twofold, so no band's spins are split.", "The remaining notes are on the crystal's structure and ground state.", "The gap of a halide in r²SCAN+rVV10 is typically 25 to 35% too narrow, by our tests."], "caution": "Some of these results are doubtful; see the notes after them.", "values": {"r²SCAN_gap_without_the_coupling_eV": 3.31, "r²SCAN_gap_with_the_coupling_eV": 3.22, "valence_top_at": "Γ", "conduction_bottom_at": "Γ", "valence_spin_splitting_meV": 0, "valence_spin_splitting_coefficient_α_eV_Å": 0, "conduction_spin_splitting_meV": 0, "conduction_spin_splitting_coefficient_α_eV_Å": 0}, "structure": {"cell": {"a": 7.911, "c": 12.642}, "sites": [["Rb", "2b", 0, 0, 0], ["K", "2c", "1/3", "2/3", 0.25], ["Zr", "2d", "2/3", "1/3", 0.25], ["Br", "12i", 0.0583, 0.3992, 0.6291]], "relaxed_in": "r²SCAN+rVV10", "starting_structure": "a calculated one from the Alexandria database"}, "ground_state": {"method": "r²SCAN+rVV10", "program": "dft", "energy_above_hull_meV_per_atom": 67, "magnetic_order": "none"}, "notes_on_the_results": {"notes": ["Without the coupling, the valence edge at Γ has three levels within 52 meV. With it, the second pair of levels there lies 57 meV lower than the first, and the third 133 meV lower. The closest fit to one threefold level has a split-off energy of 96 meV. That doesn't count as a value, since without the coupling another level lies only 273 meV beyond them, and may be among those pairs.", "Without the coupling, the conduction edge at Γ has three levels within 51 meV. With it, the second pair of levels there lies 38 meV higher than the first, and the third 93 meV higher. The closest fit to one threefold level has a split-off energy of 64 meV, with the reverse of the coupling's sign in p orbitals. That doesn't count as a value, since without the coupling another level lies only 38 meV beyond them, and may be among those pairs."]}, "run_times": {"this_property": ["r²SCAN single point, 2 runs (18 atoms): 7 s (18 k-points) and 10 s (75 k-points) on 4 vCPUs (AMD EPYC).", "r²SCAN single point with band energies, 2 runs (18 atoms, 18 k-points): 15 s (bands at 32 k-points) and 15 s (bands at 25 k-points) on 16 vCPUs (Intel Xeon).", "r²SCAN+SOC single point with band energies (18 atoms, 18 k-points, with a search for the band edges over many further k-points): 15 s on 16 vCPUs (Intel Xeon).", "Together these used 13 vCPU-minutes."]}}